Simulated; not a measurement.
{"formula": "Zr2Co3", "space_group": "Immm", "property": "Bader charges", "method": {"name": "r²SCAN, with Bader's analysis of the density", "program": "our DFT code", "known_error": "In our tests on over 100 crystals, our DFT code's and VASP's mean charges of an element differed by 0.01 e in the median, and by about 0.3 e at most, in perchlorates, where our DFT code's match a calculation with all the electrons."}, "notes": ["Sites are numbered by element in the order of the structure's list, and are given only where an element's atoms differ by 0.05 e or more.", "A Bader charge is not an oxidation state: in a salt it's usually smaller, and in an alloy it also counts how the atoms share the space.", "Our own script averages the atoms' charges, and gives any maximum of the density on a bond between two like atoms of a non-metal or metalloid to those atoms.", "Electrons between the atoms, as in an electride, count as an atom's unless the density has a maximum there.", "The remaining notes are on the crystal's structure and ground state.", "r²SCAN puts the magnetic metals Cr, Fe and Co too low in energy beside many of their compounds, so one that has been made can seem unstable, most of all where that element is among its competing phases.", "r²SCAN can give a metal moments that are too large, or that the real one lacks, and can choose the wrong order."], "caution": "The crystal's structure or ground state is in some doubt; see the notes after the results.", "values": {"mean_charges_e": {"Zr": 1.43, "Co": -0.95}, "charges_of_unlike_sites_e": {"Co1": -0.54, "Co2": -1.15}, "mean_basin_volumes_Å3": {"Zr": 14.6, "Co": 15.9}}, "structure": {"cell": {"a": 3.774, "b": 5.184, "c": 7.876}, "sites": [["Zr", "4i", 0, 0, 0.2997], ["Co", "2b", 0, 0.5, 0.5], ["Co", "4g", 0, 0.2576, 0]], "relaxed_in": "r²SCAN", "starting_structure": "a calculated one from the Alexandria database"}, "ground_state": {"method": "r²SCAN", "program": "our DFT code", "energy_above_hull_meV_per_atom": 100, "magnetic_order": "antiferromagnetic"}, "notes_on_the_results": {"notes": ["The remaining notes are on the crystal's structure and ground state.", "In its magnetic order, a distortion strains the crystal by up to 1.1% and shifts atoms by up to 0.01 Å, which is averaged out in the structure that is given."]}, "run_times": {"this_property": ["Our DFT code, r²SCAN single point with Bader charges (10 atoms, 540 k-points, spin-polarised): 54 s on 16 vCPUs (Intel Xeon)."]}}